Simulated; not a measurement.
{"series": "The resistance that guests add to the Σ5 (310)[001] symmetric tilt boundary of Al3Sc (L12)", "what_changes": "the guest", "about": "These values are gathered from the members' own records, and the series may have further members that aren't given here. A pair of members is compared in the methods that have both. The methods disagree on it if two put it in opposite orders, each by more than any stated margin, and it's otherwise too close to tell if one is within that margin. Signs are counted likewise. A percentage is null where the mean size is within the margin. Agreement between methods doesn't show that they're right.", "quantities": [{"quantity": "the added specific resistance at 0.95 guests per nm², in fΩ m²", "methods_and_checks": [{"for": ["Ag in place of Al", "Al in place of Sc", "B as an interstitial", "C as an interstitial", "Cl in place of Al", "Cl in place of Sc", "Co in place of Al", "Co in place of Sc", "Cu in place of Al", "Cu in place of Sc", "F as an interstitial", "H as an interstitial", "Mg in place of Al", "Mg in place of Sc", "Mo in place of Al", "Mo in place of Sc", "N as an interstitial", "Ni in place of Al", "Ni in place of Sc", "O as an interstitial", "P in place of Al", "P in place of Sc", "Ru in place of Al", "Ru in place of Sc", "S in place of Al", "S in place of Sc", "Sc in place of Al", "Si in place of Al", "Si in place of Sc", "Ta in place of Al", "Ta in place of Sc", "Ti in place of Sc", "W in place of Al", "W in place of Sc", "Zn in place of Al", "Zn in place of Sc"], "about": "Landauer transmission from plane-wave DFT, in r²SCAN, PBEsol and LAK (the meta-GGA of Lebeda, Aschebrock and Kümmel), across one flat, ordered boundary that r²SCAN relaxed from potentials' proposals. The resistance leaves out the perfect crystals' ballistic one. We found no usable measurement of what a known amount of an impurity adds to a boundary's resistance. On elemental metals' clean boundaries this method missed its lab check, as in earlier studies, since real polycrystals resisted up to several times as much. The guests are an ordered array, relaxed from the lowest site that a dilute search found."}, {"for": ["Mn in place of Al", "Mn in place of Sc", "Ti in place of Al"], "about": "The resistance leaves out the perfect crystals' ballistic one. We found no usable measurement of what a known amount of an impurity adds to a boundary's resistance. On elemental metals' clean boundaries this method missed its lab check, as in earlier studies, since real polycrystals resisted up to several times as much. The guests are an ordered array, relaxed from the lowest site that a dilute search found."}], "members": [{"member": "Ag in place of Al", "note": "The clean boundary has 1.79 fΩ m² in r²SCAN. In r²SCAN and PBEsol and LAK this cell or the clean one lacks the second, refined self-consistent run, so their difference is less sure.", "r²SCAN": 0.07, "PBEsol": 0.07, "LAK": 0.07}, {"member": "Al in place of Sc", "note": "The clean boundary has 1.79 fΩ m² in r²SCAN. In r²SCAN and PBEsol and LAK this cell or the clean one lacks the second, refined self-consistent run, so their difference is less sure.", "r²SCAN": -0.08, "PBEsol": -0.09, "LAK": -0.08}, {"member": "B as an interstitial", "note": "The clean boundary has 1.79 fΩ m² in r²SCAN. In r²SCAN and PBEsol and LAK this cell or the clean one lacks the second, refined self-consistent run, so their difference is less sure.", "r²SCAN": 0.14, "PBEsol": 0.13, "LAK": 0.14}, {"member": "C as an interstitial", "note": "The clean boundary has 1.79 fΩ m² in r²SCAN. In r²SCAN and PBEsol and LAK this cell or the clean one lacks the second, refined self-consistent run, so their difference is less sure.", "r²SCAN": 0.18, "PBEsol": 0.17, "LAK": 0.2}, {"member": "Cl in place of Al", "note": "The clean boundary has 1.79 fΩ m² in r²SCAN. In r²SCAN and PBEsol and LAK this cell or the clean one lacks the second, refined self-consistent run, so their difference is less sure.", "r²SCAN": -0.02, "PBEsol": -0.02, "LAK": -0.01}, {"member": "Cl in place of Sc", "note": "The clean boundary has 1.79 fΩ m² in r²SCAN. In r²SCAN and PBEsol and LAK this cell or the clean one lacks the second, refined self-consistent run, so their difference is less sure.", "r²SCAN": 0.24, "PBEsol": 0.2, "LAK": 0.26}, {"member": "Co in place of Al", "note": "The clean boundary has 1.79 fΩ m² in r²SCAN. In r²SCAN and PBEsol and LAK this cell or the clean one lacks the second, refined self-consistent run, so their difference is less sure.", "r²SCAN": 0.05, "PBEsol": 0.06, "LAK": 0.04}, {"member": "Co in place of Sc", "note": "The clean boundary has 1.79 fΩ m² in r²SCAN. In r²SCAN and PBEsol and LAK this cell or the clean one lacks the second, refined self-consistent run, so their difference is less sure.", "r²SCAN": 0.32, "PBEsol": 0.31, "LAK": 0.32}, {"member": "Cu in place of Al", "note": "The clean boundary has 1.79 fΩ m² in r²SCAN. In r²SCAN and PBEsol and LAK this cell or the clean one lacks the second, refined self-consistent run, so their difference is less sure.", "r²SCAN": 0.03, "PBEsol": 0.03, "LAK": 0.03}, {"member": "Cu in place of Sc", "note": "The clean boundary has 1.79 fΩ m² in r²SCAN. In r²SCAN and PBEsol and LAK this cell or the clean one lacks the second, refined self-consistent run, so their difference is less sure.", "r²SCAN": 0.32, "PBEsol": 0.31, "LAK": 0.31}, {"member": "F as an interstitial", "note": "The clean boundary has 1.79 fΩ m² in r²SCAN. In r²SCAN and PBEsol and LAK this cell or the clean one lacks the second, refined self-consistent run, so their difference is less sure.", "r²SCAN": 0.02, "PBEsol": 0.0, "LAK": 0.03}, {"member": "H as an interstitial", "note": "The clean boundary has 1.79 fΩ m² in r²SCAN. In r²SCAN and PBEsol and LAK this cell or the clean one lacks the second, refined self-consistent run, so their difference is less sure.", "r²SCAN": 0.07, "PBEsol": 0.06, "LAK": 0.07}, {"member": "Mg in place of Al", "note": "The clean boundary has 1.79 fΩ m² in r²SCAN. In r²SCAN and PBEsol and LAK this cell or the clean one lacks the second, refined self-consistent run, so their difference is less sure.", "r²SCAN": 0.0, "PBEsol": 0.0, "LAK": 0.0}, {"member": "Mg in place of Sc", "note": "The clean boundary has 1.79 fΩ m² in r²SCAN. In r²SCAN and PBEsol and LAK this cell or the clean one lacks the second, refined self-consistent run, so their difference is less sure.", "r²SCAN": -0.04, "PBEsol": -0.05, "LAK": -0.04}, {"member": "Mn in place of Al", "r²SCAN": 0.09, "PBEsol": 0.08, "LDA": 0.08}, {"member": "Mn in place of Sc", "r²SCAN": 0.15, "PBEsol": 0.21, "LDA": 0.23}, {"member": "Mo in place of Al", "note": "The clean boundary has 1.79 fΩ m² in r²SCAN. In r²SCAN and PBEsol and LAK this cell or the clean one lacks the second, refined self-consistent run, so their difference is less sure.", "r²SCAN": 0.11, "PBEsol": 0.12, "LAK": 0.11}, {"member": "Mo in place of Sc", "note": "The clean boundary has 1.79 fΩ m² in r²SCAN. In r²SCAN and PBEsol and LAK this cell or the clean one lacks the second, refined self-consistent run, so their difference is less sure.", "r²SCAN": 0.12, "PBEsol": 0.11, "LAK": 0.13}, {"member": "N as an interstitial", "note": "The clean boundary has 1.79 fΩ m² in r²SCAN. In r²SCAN and PBEsol and LAK this cell or the clean one lacks the second, refined self-consistent run, so their difference is less sure.", "r²SCAN": 0.1, "PBEsol": 0.08, "LAK": 0.1}, {"member": "Ni in place of Al", "note": "The clean boundary has 1.79 fΩ m² in r²SCAN. In r²SCAN and PBEsol and LAK this cell or the clean one lacks the second, refined self-consistent run, so their difference is less sure.", "r²SCAN": 0.06, "PBEsol": 0.06, "LAK": 0.06}, {"member": "Ni in place of Sc", "note": "The clean boundary has 1.79 fΩ m² in r²SCAN. In r²SCAN and PBEsol and LAK this cell or the clean one lacks the second, refined self-consistent run, so their difference is less sure.", "r²SCAN": 0.3, "PBEsol": 0.3, "LAK": 0.3}, {"member": "O as an interstitial", "note": "The clean boundary has 1.79 fΩ m² in r²SCAN. In r²SCAN and PBEsol and LAK this cell or the clean one lacks the second, refined self-consistent run, so their difference is less sure.", "r²SCAN": 0.05, "PBEsol": 0.04, "LAK": 0.06}, {"member": "P in place of Al", "note": "The clean boundary has 1.79 fΩ m² in r²SCAN. In r²SCAN and PBEsol and LAK this cell or the clean one lacks the second, refined self-consistent run, so their difference is less sure.", "r²SCAN": 0.22, "PBEsol": 0.23, "LAK": 0.23}, {"member": "P in place of Sc", "note": "The clean boundary has 1.79 fΩ m² in r²SCAN. In r²SCAN and PBEsol and LAK this cell or the clean one lacks the second, refined self-consistent run, so their difference is less sure.", "r²SCAN": 0.27, "PBEsol": 0.24, "LAK": 0.29}, {"member": "Ru in place of Al", "note": "The clean boundary has 1.79 fΩ m² in r²SCAN. In r²SCAN and PBEsol and LAK this cell or the clean one lacks the second, refined self-consistent run, so their difference is less sure.", "r²SCAN": 0.04, "PBEsol": 0.04, "LAK": 0.03}, {"member": "Ru in place of Sc", "note": "The clean boundary has 1.79 fΩ m² in r²SCAN. In r²SCAN and PBEsol and LAK this cell or the clean one lacks the second, refined self-consistent run, so their difference is less sure.", "r²SCAN": 0.3, "PBEsol": 0.29, "LAK": 0.3}, {"member": "S in place of Al", "note": "The clean boundary has 1.79 fΩ m² in r²SCAN. In r²SCAN and PBEsol and LAK this cell or the clean one lacks the second, refined self-consistent run, so their difference is less sure.", "r²SCAN": 0.33, "PBEsol": 0.31, "LAK": 0.33}, {"member": "S in place of Sc", "note": "The clean boundary has 1.79 fΩ m² in r²SCAN. In r²SCAN and PBEsol and LAK this cell or the clean one lacks the second, refined self-consistent run, so their difference is less sure.", "r²SCAN": 0.24, "PBEsol": 0.22, "LAK": 0.27}, {"member": "Sc in place of Al", "note": "The clean boundary has 1.79 fΩ m² in r²SCAN. In r²SCAN and PBEsol and LAK this cell or the clean one lacks the second, refined self-consistent run, so their difference is less sure.", "r²SCAN": 0.13, "PBEsol": 0.12, "LAK": 0.12}, {"member": "Si in place of Al", "note": "The clean boundary has 1.79 fΩ m² in r²SCAN. In r²SCAN and PBEsol and LAK this cell or the clean one lacks the second, refined self-consistent run, so their difference is less sure.", "r²SCAN": 0.0, "PBEsol": 0.0, "LAK": 0.0}, {"member": "Si in place of Sc", "note": "The clean boundary has 1.79 fΩ m² in r²SCAN. In r²SCAN and PBEsol and LAK this cell or the clean one lacks the second, refined self-consistent run, so their difference is less sure.", "r²SCAN": 0.08, "PBEsol": 0.08, "LAK": 0.1}, {"member": "Ta in place of Al", "note": "The clean boundary has 1.79 fΩ m² in r²SCAN. In r²SCAN and PBEsol and LAK this cell or the clean one lacks the second, refined self-consistent run, so their difference is less sure.", "r²SCAN": 0.12, "PBEsol": 0.12, "LAK": 0.12}, {"member": "Ta in place of Sc", "note": "The clean boundary has 1.79 fΩ m² in r²SCAN. In r²SCAN and PBEsol and LAK this cell or the clean one lacks the second, refined self-consistent run, so their difference is less sure.", "r²SCAN": -0.01, "PBEsol": -0.01, "LAK": 0.0}, {"member": "Ti in place of Al", "r²SCAN": 0.1, "PBEsol": 0.11, "LDA": 0.12}, {"member": "Ti in place of Sc", "note": "The clean boundary has 1.79 fΩ m² in r²SCAN. In r²SCAN and PBEsol and LAK this cell or the clean one lacks the second, refined self-consistent run, so their difference is less sure.", "r²SCAN": -0.04, "PBEsol": -0.04, "LAK": -0.04}, {"member": "W in place of Al", "note": "The clean boundary has 1.79 fΩ m² in r²SCAN. In r²SCAN and PBEsol and LAK this cell or the clean one lacks the second, refined self-consistent run, so their difference is less sure.", "r²SCAN": 0.11, "PBEsol": 0.11, "LAK": 0.1}, {"member": "W in place of Sc", "note": "The clean boundary has 1.79 fΩ m² in r²SCAN. In r²SCAN and PBEsol and LAK this cell or the clean one lacks the second, refined self-consistent run, so their difference is less sure.", "r²SCAN": 0.09, "PBEsol": 0.08, "LAK": 0.1}, {"member": "Zn in place of Al", "note": "The clean boundary has 1.79 fΩ m² in r²SCAN. In r²SCAN and PBEsol and LAK this cell or the clean one lacks the second, refined self-consistent run, so their difference is less sure.", "r²SCAN": 0.01, "PBEsol": 0.01, "LAK": 0.01}, {"member": "Zn in place of Sc", "note": "The clean boundary has 1.79 fΩ m² in r²SCAN. In r²SCAN and PBEsol and LAK this cell or the clean one lacks the second, refined self-consistent run, so their difference is less sure.", "r²SCAN": -0.03, "PBEsol": -0.04, "LAK": -0.02}], "agreement": {"margin": 0.054, "PBEsol against r²SCAN": {"on_each_member's_sign": {"agree": 26, "disagree": 0, "too_close_to_tell": 13}, "on_each_pair's_order": {"agree": 514, "disagree": 0, "too_close_to_tell": 227}, "mean_difference": -0.00487, "mean_absolute_difference_as_percent_of_the_mean_size": 8.3, "mean_absolute_difference_in_changes_between_members_as_percent_of_their_mean_size": 11.0}, "LAK against r²SCAN": {"on_each_member's_sign": {"agree": 23, "disagree": 0, "too_close_to_tell": 13}, "on_each_pair's_order": {"agree": 445, "disagree": 0, "too_close_to_tell": 185}, "mean_difference": 0.00389, "mean_absolute_difference_as_percent_of_the_mean_size": 5.5, "mean_absolute_difference_in_changes_between_members_as_percent_of_their_mean_size": 7.6}, "LDA against r²SCAN": {"on_each_member's_sign": {"agree": 3, "disagree": 0}, "on_each_pair's_order": {"agree": 1, "disagree": 0, "too_close_to_tell": 2}, "mean_difference": 0.03, "mean_absolute_difference_as_percent_of_the_mean_size": 32.4, "mean_absolute_difference_in_changes_between_members_as_percent_of_their_mean_size": null}}}, {"quantity": "the added specific resistance at 1.89 guests per nm², in fΩ m²", "methods_and_checks": [{"for": ["Ag in place of Al", "Al in place of Sc", "B as an interstitial", "C as an interstitial", "Cl in place of Al", "Cl in place of Sc", "Co in place of Al", "Co in place of Sc", "Cu in place of Al", "Cu in place of Sc", "F as an interstitial", "H as an interstitial", "Mg in place of Al", "Mg in place of Sc", "Mo in place of Al", "Mo in place of Sc", "N as an interstitial", "Ni in place of Al", "Ni in place of Sc", "O as an interstitial", "P in place of Al", "P in place of Sc", "Ru in place of Al", "Ru in place of Sc", "S in place of Al", "S in place of Sc", "Sc in place of Al", "Si in place of Al", "Si in place of Sc", "Ta in place of Al", "Ta in place of Sc", "Ti in place of Sc", "W in place of Al", "W in place of Sc", "Zn in place of Al", "Zn in place of Sc"], "about": "Landauer transmission from plane-wave DFT, in r²SCAN, PBEsol and LAK (the meta-GGA of Lebeda, Aschebrock and Kümmel), across one flat, ordered boundary that r²SCAN relaxed from potentials' proposals. The resistance leaves out the perfect crystals' ballistic one. We found no usable measurement of what a known amount of an impurity adds to a boundary's resistance. On elemental metals' clean boundaries this method missed its lab check, as in earlier studies, since real polycrystals resisted up to several times as much. The guests are an ordered array, relaxed from the lowest site that a dilute search found."}, {"for": ["Mn in place of Al", "Mn in place of Sc", "Ti in place of Al"], "about": "The resistance leaves out the perfect crystals' ballistic one. We found no usable measurement of what a known amount of an impurity adds to a boundary's resistance. On elemental metals' clean boundaries this method missed its lab check, as in earlier studies, since real polycrystals resisted up to several times as much. The guests are an ordered array, relaxed from the lowest site that a dilute search found."}], "members": [{"member": "Ag in place of Al", "note": "The clean boundary has 1.79 fΩ m² in r²SCAN. In r²SCAN and PBEsol and LAK this cell or the clean one lacks the second, refined self-consistent run, so their difference is less sure.", "r²SCAN": 0.17, "PBEsol": 0.16, "LAK": 0.18}, {"member": "Al in place of Sc", "note": "The clean boundary has 1.79 fΩ m² in r²SCAN. In r²SCAN and PBEsol and LAK this cell or the clean one lacks the second, refined self-consistent run, so their difference is less sure.", "r²SCAN": -0.12, "PBEsol": -0.16, "LAK": -0.09}, {"member": "B as an interstitial", "note": "The clean boundary has 1.79 fΩ m² in r²SCAN. In r²SCAN and PBEsol and LAK this cell or the clean one lacks the second, refined self-consistent run, so their difference is less sure.", "r²SCAN": 0.25, "PBEsol": 0.22, "LAK": 0.27}, {"member": "C as an interstitial", "note": "The clean boundary has 1.79 fΩ m² in r²SCAN. In r²SCAN and PBEsol and LAK this cell or the clean one lacks the second, refined self-consistent run, so their difference is less sure.", "r²SCAN": 0.52, "PBEsol": 0.44, "LAK": 0.56}, {"member": "Cl in place of Al", "note": "The clean boundary has 1.79 fΩ m² in r²SCAN. In r²SCAN and PBEsol and LAK this cell or the clean one lacks the second, refined self-consistent run, so their difference is less sure.", "r²SCAN": 0.01, "PBEsol": 0.01, "LAK": 0.02}, {"member": "Cl in place of Sc", "note": "The clean boundary has 1.79 fΩ m² in r²SCAN. In r²SCAN and PBEsol and LAK this cell or the clean one lacks the second, refined self-consistent run, so their difference is less sure.", "r²SCAN": 0.41, "PBEsol": 0.3, "LAK": 0.49}, {"member": "Co in place of Al", "note": "The clean boundary has 1.79 fΩ m² in r²SCAN. In r²SCAN and PBEsol and LAK this cell or the clean one lacks the second, refined self-consistent run, so their difference is less sure.", "r²SCAN": 0.08, "PBEsol": 0.08, "LAK": 0.09}, {"member": "Co in place of Sc", "note": "The clean boundary has 1.79 fΩ m² in r²SCAN. In r²SCAN and PBEsol and LAK this cell or the clean one lacks the second, refined self-consistent run, so their difference is less sure.", "r²SCAN": 0.33, "PBEsol": 0.32, "LAK": 0.34}, {"member": "Cu in place of Al", "note": "The clean boundary has 1.79 fΩ m² in r²SCAN. In r²SCAN and PBEsol and LAK this cell or the clean one lacks the second, refined self-consistent run, so their difference is less sure.", "r²SCAN": 0.13, "PBEsol": 0.12, "LAK": 0.14}, {"member": "Cu in place of Sc", "note": "The clean boundary has 1.79 fΩ m² in r²SCAN. In r²SCAN and PBEsol and LAK this cell or the clean one lacks the second, refined self-consistent run, so their difference is less sure.", "r²SCAN": 0.7, "PBEsol": 0.68, "LAK": 0.7}, {"member": "F as an interstitial", "note": "The clean boundary has 1.79 fΩ m² in r²SCAN. In r²SCAN and PBEsol and LAK this cell or the clean one lacks the second, refined self-consistent run, so their difference is less sure.", "r²SCAN": 0.13, "PBEsol": 0.11, "LAK": 0.15}, {"member": "H as an interstitial", "note": "The clean boundary has 1.79 fΩ m² in r²SCAN. In r²SCAN and PBEsol and LAK this cell or the clean one lacks the second, refined self-consistent run, so their difference is less sure.", "r²SCAN": 0.13, "PBEsol": 0.11, "LAK": 0.13}, {"member": "Mg in place of Al", "note": "The clean boundary has 1.79 fΩ m² in r²SCAN. In r²SCAN and PBEsol and LAK this cell or the clean one lacks the second, refined self-consistent run, so their difference is less sure.", "r²SCAN": 0.0, "PBEsol": 0.0, "LAK": 0.01}, {"member": "Mg in place of Sc", "note": "The clean boundary has 1.79 fΩ m² in r²SCAN. In r²SCAN and PBEsol and LAK this cell or the clean one lacks the second, refined self-consistent run, so their difference is less sure.", "r²SCAN": -0.06, "PBEsol": -0.09, "LAK": -0.04}, {"member": "Mn in place of Al", "r²SCAN": 0.19, "PBEsol": 0.1, "LDA": 0.06}, {"member": "Mn in place of Sc", "r²SCAN": 0.34, "PBEsol": 0.31, "LDA": 0.31}, {"member": "Mo in place of Al", "note": "The clean boundary has 1.79 fΩ m² in r²SCAN. In r²SCAN and PBEsol and LAK this cell or the clean one lacks the second, refined self-consistent run, so their difference is less sure.", "r²SCAN": -0.02, "PBEsol": -0.03, "LAK": -0.01}, {"member": "Mo in place of Sc", "note": "The clean boundary has 1.79 fΩ m² in r²SCAN. In r²SCAN and PBEsol and LAK this cell or the clean one lacks the second, refined self-consistent run, so their difference is less sure.", "r²SCAN": 0.2, "PBEsol": 0.16, "LAK": 0.23}, {"member": "N as an interstitial", "note": "The clean boundary has 1.79 fΩ m² in r²SCAN. In r²SCAN and PBEsol and LAK this cell or the clean one lacks the second, refined self-consistent run, so their difference is less sure.", "r²SCAN": 0.47, "PBEsol": 0.47, "LAK": 0.46}, {"member": "Ni in place of Al", "note": "The clean boundary has 1.79 fΩ m² in r²SCAN. In r²SCAN and PBEsol and LAK this cell or the clean one lacks the second, refined self-consistent run, so their difference is less sure.", "r²SCAN": 0.16, "PBEsol": 0.16, "LAK": 0.17}, {"member": "Ni in place of Sc", "note": "The clean boundary has 1.79 fΩ m² in r²SCAN. In r²SCAN and PBEsol and LAK this cell or the clean one lacks the second, refined self-consistent run, so their difference is less sure.", "r²SCAN": 0.42, "PBEsol": 0.39, "LAK": 0.42}, {"member": "O as an interstitial", "note": "The clean boundary has 1.79 fΩ m² in r²SCAN. In r²SCAN and PBEsol and LAK this cell or the clean one lacks the second, refined self-consistent run, so their difference is less sure.", "r²SCAN": 0.22, "PBEsol": 0.22, "LAK": 0.23}, {"member": "P in place of Al", "note": "The clean boundary has 1.79 fΩ m² in r²SCAN. In r²SCAN and PBEsol and LAK this cell or the clean one lacks the second, refined self-consistent run, so their difference is less sure.", "r²SCAN": 0.31, "PBEsol": 0.33, "LAK": 0.31}, {"member": "P in place of Sc", "note": "The clean boundary has 1.79 fΩ m² in r²SCAN. In r²SCAN and PBEsol and LAK this cell or the clean one lacks the second, refined self-consistent run, so their difference is less sure.", "r²SCAN": 0.44, "PBEsol": 0.41, "LAK": 0.46}, {"member": "Ru in place of Al", "note": "The clean boundary has 1.79 fΩ m² in r²SCAN. In r²SCAN and PBEsol and LAK this cell or the clean one lacks the second, refined self-consistent run, so their difference is less sure.", "r²SCAN": -0.12, "PBEsol": -0.11, "LAK": -0.12}, {"member": "Ru in place of Sc", "note": "The clean boundary has 1.79 fΩ m² in r²SCAN. In r²SCAN and PBEsol and LAK this cell or the clean one lacks the second, refined self-consistent run, so their difference is less sure.", "r²SCAN": 0.45, "PBEsol": 0.44, "LAK": 0.47}, {"member": "S in place of Al", "note": "The clean boundary has 1.79 fΩ m² in r²SCAN. In r²SCAN and PBEsol and LAK this cell or the clean one lacks the second, refined self-consistent run, so their difference is less sure.", "r²SCAN": 0.48, "PBEsol": 0.47, "LAK": 0.5}, {"member": "S in place of Sc", "note": "The clean boundary has 1.79 fΩ m² in r²SCAN. In r²SCAN and PBEsol and LAK this cell or the clean one lacks the second, refined self-consistent run, so their difference is less sure.", "r²SCAN": 0.37, "PBEsol": 0.31, "LAK": 0.42}, {"member": "Sc in place of Al", "note": "The clean boundary has 1.79 fΩ m² in r²SCAN. In r²SCAN and PBEsol and LAK this cell or the clean one lacks the second, refined self-consistent run, so their difference is less sure.", "r²SCAN": 0.19, "PBEsol": 0.17, "LAK": 0.17}, {"member": "Si in place of Al", "note": "The clean boundary has 1.79 fΩ m² in r²SCAN. In r²SCAN and PBEsol and LAK this cell or the clean one lacks the second, refined self-consistent run, so their difference is less sure.", "r²SCAN": -0.02, "PBEsol": -0.04, "LAK": -0.02}, {"member": "Si in place of Sc", "note": "The clean boundary has 1.79 fΩ m² in r²SCAN. From its start at the searched site the grains slid by 0.2 Å, and neighbours' distances changed by up to 1.2 Å. So the boundary has changed its form, and the added resistance includes that. In r²SCAN and PBEsol and LAK this cell or the clean one lacks the second, refined self-consistent run, so their difference is less sure.", "r²SCAN": 0.07, "PBEsol": 0.05, "LAK": 0.09}, {"member": "Ta in place of Al", "note": "The clean boundary has 1.79 fΩ m² in r²SCAN. In r²SCAN and PBEsol and LAK this cell or the clean one lacks the second, refined self-consistent run, so their difference is less sure.", "r²SCAN": 0.05, "PBEsol": 0.05, "LAK": 0.05}, {"member": "Ta in place of Sc", "note": "The clean boundary has 1.79 fΩ m² in r²SCAN. In r²SCAN and PBEsol and LAK this cell or the clean one lacks the second, refined self-consistent run, so their difference is less sure.", "r²SCAN": 0.05, "PBEsol": 0.04, "LAK": 0.06}, {"member": "Ti in place of Al", "r²SCAN": 0.08, "PBEsol": 0.09, "LDA": 0.09}, {"member": "Ti in place of Sc", "note": "The clean boundary has 1.79 fΩ m² in r²SCAN. In r²SCAN and PBEsol and LAK this cell or the clean one lacks the second, refined self-consistent run, so their difference is less sure.", "r²SCAN": -0.05, "PBEsol": -0.05, "LAK": -0.05}, {"member": "W in place of Al", "note": "The clean boundary has 1.79 fΩ m² in r²SCAN. In r²SCAN and PBEsol and LAK this cell or the clean one lacks the second, refined self-consistent run, so their difference is less sure.", "r²SCAN": -0.03, "PBEsol": -0.04, "LAK": -0.02}, {"member": "W in place of Sc", "note": "The clean boundary has 1.79 fΩ m² in r²SCAN. In r²SCAN and PBEsol and LAK this cell or the clean one lacks the second, refined self-consistent run, so their difference is less sure.", "r²SCAN": 0.22, "PBEsol": 0.18, "LAK": 0.25}, {"member": "Zn in place of Al", "note": "The clean boundary has 1.79 fΩ m² in r²SCAN. In r²SCAN and PBEsol and LAK this cell or the clean one lacks the second, refined self-consistent run, so their difference is less sure.", "r²SCAN": 0.06, "PBEsol": 0.06, "LAK": 0.07}, {"member": "Zn in place of Sc", "note": "The clean boundary has 1.79 fΩ m² in r²SCAN. In r²SCAN and PBEsol and LAK this cell or the clean one lacks the second, refined self-consistent run, so their difference is less sure.", "r²SCAN": -0.12, "PBEsol": -0.14, "LAK": -0.1}], "agreement": {"margin": 0.054, "PBEsol against r²SCAN": {"on_each_member's_sign": {"agree": 30, "disagree": 0, "too_close_to_tell": 9}, "on_each_pair's_order": {"agree": 615, "disagree": 0, "too_close_to_tell": 126}, "mean_difference": -0.0203, "mean_absolute_difference_as_percent_of_the_mean_size": 10.6, "mean_absolute_difference_in_changes_between_members_as_percent_of_their_mean_size": 11.8}, "LAK against r²SCAN": {"on_each_member's_sign": {"agree": 27, "disagree": 0, "too_close_to_tell": 9}, "on_each_pair's_order": {"agree": 533, "disagree": 0, "too_close_to_tell": 97}, "mean_difference": 0.0142, "mean_absolute_difference_as_percent_of_the_mean_size": 7.5, "mean_absolute_difference_in_changes_between_members_as_percent_of_their_mean_size": 7.4}, "LDA against r²SCAN": {"on_each_member's_sign": {"agree": 3, "disagree": 0}, "on_each_pair's_order": {"agree": 2, "disagree": 0, "too_close_to_tell": 1}, "mean_difference": -0.05, "mean_absolute_difference_as_percent_of_the_mean_size": 27.9, "mean_absolute_difference_in_changes_between_members_as_percent_of_their_mean_size": 53.8}}}]}